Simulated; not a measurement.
{"formula": "CoGaSn", "space_group": "F-43m", "property": "plasma frequency and Fermi velocity", "method": {"name": "r²SCAN", "program": "The DFT code and BoltzTraP2 26.3.1", "known_error": "In our tests on 28 metals, its plasma frequencies missed the measured ones by 13% in the median and were mostly too high, most of all in the magnets Fe and FeSn, at 1.7 and 2.6 times the measured."}, "notes": ["BoltzTraP2 interpolated the bands from 145 irreducible k-points. The sums over the Fermi surface are at 300 K, without spin–orbit coupling. The plasma frequency is Drude's, unscreened. All electrons are taken to have one mean free path λ, which isn't calculated. Correlations that make electrons heavier are left out.", "The remaining notes are on the crystal's structure and ground state.", "r²SCAN puts the magnetic metals Cr, Fe and Co too low in energy beside many of their compounds, so one that has been made can seem unstable, most of all where that element is among its competing phases. r²SCAN puts grey tin, the reference for Sn, about 0.1 eV per atom too far below white tin, the metal (against the real difference in Mehl et al., arXiv:2010.07168). So a metal's formation energy can be about 0.1 eV too high for each Sn atom, as our fit to measured intermetallics also finds, with a wide scatter. That changes its energy above the hull only where elemental Sn is a competing phase."], "values": {"plasma_frequency_eV": 6.42, "rms_fermi_velocity_1e5_m_per_s": 6.47, "resistivity_times_mean_free_path_1e-16_ohm_m2": 7.92}, "structure": {"cell": {"a": 5.877}, "sites": [["Co", "4a", 0, 0, 0], ["Ga", "4c", 0.25, 0.25, 0.25], ["Sn", "4d", 0.75, 0.75, 0.75]], "relaxed_in": "r²SCAN", "starting_structure": "a calculated one from the Open Quantum Materials Database"}, "ground_state": {"method": "r²SCAN", "program": "dft", "energy_above_hull_meV_per_atom": 127, "magnetic_order": "none"}, "notes_on_the_results": {"notes": ["On their own k-mesh, these sums have 0.64 states per eV and atom at the Fermi level."]}, "run_times": {"this_property": ["r²SCAN single point with band energies, 3 runs (3 atoms, 1,024 k-points): from 7 s (bands at 56 k-points) to 11 s (bands at 320 k-points) on 4 vCPUs (AMD EPYC), summing to 27 s.", "BoltzTraP2, band interpolation and Boltzmann transport, 2 runs (3 atoms, 3 bands): 9 s (56 irreducible k-points) and 12 s (145 irreducible k-points) on 4 vCPUs.", "Together these used 3.2 vCPU-minutes."]}}